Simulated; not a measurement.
{"formula": "RbHgFe2I8", "space_group": "P1", "property": "orbital make-up of the electronic states", "method": {"name": "r²SCAN+U+rVV10 (U = 2.5 eV on Fe), with Löwdin's projections of the states", "program": "our DFT code", "known_error": "In our tests on eleven compounds of Cr to Ni, VASP's U, which acts on other orbitals than our DFT code's, gave the d states 1 to 9 points more of the valence edge, in one made the lowest empty state another band's, and moved the d states' centre up by up to 0.4 eV and the anion's p down by up to 0.6 in the five where those were compared, while another choice of orbitals often changes a share by 10 to 60% of itself."}, "notes": ["Our DFT code projects the states on free atoms' orbitals, made orthogonal by Löwdin's method, and our own script averages over energy, so counts and shares are approximate.", "A shell's centre is the mean energy of the middle 80% of its filled states, over all its element's atoms, and its marks are the means around their 10% and 90% points. Its count includes its share of the bonds, so a formally empty shell has one too.", "Energies are from the valence-band top, and states are counted down to −12 eV, or −17 for Rb 4p, Hg 5d and I 5p. A shell may have gaps between its marks, so its centre is a mean and needn't be a level. Weight in a distant band can pull a mark far out, and the centre too.", "The U lowers the filled states of the shell that it acts on and raises the empty ones, so these figures depend on its size.", "The shares of the highest filled and the lowest empty state are means over any states that are degenerate with them. Those within 0.3 eV can differ, since a flatter band nearby can outweigh that state.", "The rest of the states lies in shells that aren't named, such as most elements' outer s, or in no orbital, as between the atoms. Most metals' empty p shells aren't projected on, so their neighbours' counts and shares take in part of that weight.", "These states are calculated without spin–orbit coupling, which would split Hg 5d, I 5p and Rb 4p.", "The remaining notes are on the crystal's structure and ground state.", "In our tests on five chlorides and bromides, the gap in r²SCAN with a U was up to 1.5 eV too narrow.", "With spin–orbit coupling a gap in r²SCAN+U+rVV10 is usually too narrow, so it needn't be nearer the real one than the gap without.", "r²SCAN+U+rVV10 can choose the wrong magnetic order, or give one to a crystal that really has none.", "With a U, an order of the d orbitals can distort a crystal far more than it really does."], "caution": "The crystal's structure or ground state is in some doubt; see the notes after the results.", "structure": {"cell": {"a": 6.968, "b": 6.979, "c": 11.24, "alpha": 81.63, "beta": 82.83, "gamma": 73.76}, "sites": [["Rb", "1a", 0, 0, 0], ["Hg", "1a", 0.0398, 0.9745, 0.4734], ["Fe", "1a", 0.2947, 0.4245, 0.245], ["Fe", "1a", 0.5387, 0.7152, 0.7394], ["I", "1a", 0.0797, 0.3635, 0.4558], ["I", "1a", 0.1357, 0.4513, 0.0441], ["I", "1a", 0.1635, 0.7449, 0.708], ["I", "1a", 0.285, 0.8109, 0.2773], ["I", "1a", 0.5488, 0.8691, 0.9292], ["I", "1a", 0.638, 0.9214, 0.5396], ["I", "1a", 0.6705, 0.2306, 0.2394], ["I", "1a", 0.7311, 0.3513, 0.7564]], "relaxed_in": "r²SCAN+U+rVV10 (U = 2.5 eV on Fe)", "starting_structure": "a calculated one from the Alexandria database"}, "values": {"filled_shells": {"Rb 4p": {"electrons_per_atom": 6.0, "centre_eV": -10.0, "lower_mark_eV": -10.0, "upper_mark_eV": -9.9}, "Hg 5d": {"electrons_per_atom": 10.0, "centre_eV": -6.4, "lower_mark_eV": -6.6, "upper_mark_eV": -5.7}, "Fe 3d": {"electrons_per_atom": 6.2, "centre_eV": -4.65, "lower_mark_eV": -6.5, "upper_mark_eV": -1.0}, "I 5p": {"electrons_per_atom": 5.5, "centre_eV": -1.57, "lower_mark_eV": -3.5, "upper_mark_eV": -0.4}}, "shares_within_0.3_eV_of_the_valence_band_top_percent": {"I 5p": 80, "Fe 3d": 18, "the rest": 2}, "shares_within_0.3_eV_of_the_conduction_band_bottom_percent": {"Fe 3d": 59, "I 5p": 35, "the rest": 6}, "shares_of_the_highest_filled_state_percent": {"I 5p": 92, "Fe 3d": 7, "the rest": 1}, "shares_of_the_lowest_empty_state_percent": {"Fe 3d": 57, "I 5p": 38, "the rest": 5}}, "ground_state": {"method": "r²SCAN+U+rVV10", "program": "our DFT code", "energy_above_hull_meV_per_atom": 88, "magnetic_order": "antiferromagnetic"}, "notes_on_the_results": {"notes": ["The highest energy at which Rb 4p holds most of the states is −9.90 eV, and the next band begins 3.25 eV above that.", "The remaining notes are on the crystal's structure and ground state.", "The crystal's relaxation began in space group C2/m with 12 atoms in the primitive cell, and didn't keep that symmetry.", "The electrons with a U may settle in several states, and this is the lowest that a search found in this cell.", "The ground state's band edges weren't searched for again with spin–orbit coupling, so its gap with that may be too wide."]}, "run_times": {"this_property": ["Our DFT code, r²SCAN+U+rVV10 single point with density of states (24 atoms, 45 k-points, 225-point k-mesh for the density of states, spin-polarised): 39 min on 16 vCPUs (Intel Xeon)."]}}